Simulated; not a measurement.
{"formula": "Cs2LiAlP2", "space_group": "Ibam", "property": "spin–orbit splittings at the band edges", "method": {"name": "r²SCAN with spin–orbit coupling", "program": "dft", "known_error": "In our tests on 11 semiconductors with no atom heavier than tellurium, r²SCAN's split-off energies were typically 5% under the measured ones (in Carrier and Wei, arXiv:cond-mat/0403409), while its gaps are usually too narrow, and its spin splittings have had only one test against measurement (Sakano et al., arXiv:1205.3005)."}, "notes": ["The bands, and so the gap, were made self-consistent with spin–orbit coupling, with no atom moved.", "The crystal has an inversion, which with time reversal keeps every level twofold, so no band's spins are split.", "Coordinates of k are in the reciprocal axes of the conventional cell.", "The remaining notes are on the crystal's structure and ground state.", "The gap in r²SCAN+rVV10 is typically 20 to 30% too narrow, by our tests."], "structure": {"cell": {"a": 6.274, "b": 16.487, "c": 6.168}, "sites": [["Cs", "8j", 0.2243, 0.1748, 0], ["Li", "4a", 0, 0, 0.25], ["Al", "4b", 0.5, 0, 0.25], ["P", "8j", 0.2186, 0.4229, 0]], "relaxed_in": "r²SCAN+rVV10", "starting_structure": "a calculated one, made by putting other elements into a structure from the Materials Project or the Crystallography Open Database and relaxing it with the learned potential PET-OMat"}, "values": {"r²SCAN_gap_without_the_coupling_eV": 1.8, "r²SCAN_gap_with_the_coupling_eV": 1.8, "valence_top_at": "near k = (0.46, 0.04, 0)", "conduction_bottom_at": "Γ", "valence_spin_splitting_meV": 0, "valence_spin_splitting_coefficient_α_eV_Å": 0, "conduction_spin_splitting_meV": 0, "conduction_spin_splitting_coefficient_α_eV_Å": 0}, "ground_state": {"method": "r²SCAN+rVV10", "program": "dft", "energy_above_hull_meV_per_atom": 0, "magnetic_order": "none"}, "notes_on_the_results": {"notes": ["Without the coupling, neither edge is a threefold level that lies clear of the other bands, so no split-off energy is given."]}, "run_times": {"this_property": ["r²SCAN single point, 2 runs (12 atoms): 8 s (32 k-points) and 13 s (120 k-points) on 4 vCPUs (Intel Xeon).", "r²SCAN single point with band energies (12 atoms, 32 k-points, bands at 60 k-points): 7 s on 16 vCPUs (AMD EPYC).", "r²SCAN single point with band energies (12 atoms, 32 k-points, bands at 11 k-points): 11 s on 4 vCPUs (Intel Xeon).", "r²SCAN+SOC single point with band energies (12 atoms, 32 k-points, with a search for the band edges over many further k-points): 9 s on 16 vCPUs (AMD EPYC).", "Together these used 6.4 vCPU-minutes."]}}